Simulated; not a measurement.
{"film": "amorphous In–Ga–Zn oxide (In:Ga:Zn = 10:1:1)", "atoms_in_a_cell": {"In": 60, "Ga": 6, "Zn": 6, "O": 105}, "method": "Plane-wave PAW calculations in our DFT code, on periodic amorphous cells of about 72 metal atoms, which a learned potential quenched and r²SCAN relaxed. The other methods are single points there, and the nuclei are at rest. DD-PBE0 has 1/ε∞ of exact exchange, and HISS is a double range-separated hybrid. DD-RSH-CAM has Thomas and Fermi's range here, counting the d shells, which isn't fitted to ε(q) as the published method's is. In the gaps that share is 0.25 and that range 1.27 Å⁻¹, while for ε∞ DD-PBE0's share is 1.11 over r²SCAN's ε∞ of the cell. The structures are from the one k-point (¼, ¼, ¼), and the levels and masses from a 2×2×2 mesh that includes Γ. Permittivities are by perturbation theory, with the field on a shifted 2×2×2 mesh. The middle of the smooth cutoff is at 540 eV, or 510 in the hybrids and 570 in TASK, and the ageing's trials were at 330.", "film's_making": "The film is modelled by 7 cubic, periodic and stoichiometric cells of 177 atoms, with no surface and no hydrogen of their own. A learned potential cooled each from a melt, at 30 K/ps from 1,900 to 700 K, at no pressure. Most compositions were cooled more slowly, but those like this one then tend to crystallise. 1 more of this film's cells was dropped for beginning to crystallise. r²SCAN relaxed the cells to zero pressure, though a cube keeps a shear stress of about 1 GPa, and aged them: it put a vacancy (neutral, and +2) or a proton at each O, or a hydride beside each metal atom, relaxed, undid that and relaxed again, and kept any form that was over 0.04 eV lower with no O–O or metal–metal bond. A wider search can still find lower ones. A sputtered or ALD film isn't made so, and its structure may differ.", "definitions": "The gap is from the highest filled level to the lowest empty one. The former is a localised tail state, so it isn't a Tauc gap. An edge's zero is the electrostatic potential within 0.5 Å of the O nuclei, less the free atom's, as a mean. It depends on the PAW datasets, so only changes between films in one method mean anything. Those aren't band offsets, since the zero moves with O's neighbours, as a core level does. The mass is the mean of three at the conduction band's minimum, with no carriers. The ions' part is harmonic and at fixed strain, and one soft mode can raise it greatly, so a film's is its cells' median. A metal atom is bonded to each O within 2.65 Å for In, 2.4 for Ga and 2.5 for Zn. The number of atoms that a state is spread over is the inverse of the sum of their shares' squares. Bragg strength is the mean of the three largest |⟨exp(ik·r)⟩|², and crystal-like atoms are counted by Steinhardt's q₆, each for the more ordered of the cations and the anions. A cell that passed 0.35 or 25% was dropped.", "known_errors": "In one cell of InGaZnO₄, Γ alone gave gaps within 0.05 eV (1.1%) of this mesh's in r²SCAN, TASK, HSE06, PBE0, DD-RSH-CAM and G₀W₀, and finer meshes raised r²SCAN's ε∞ by 0.4%. G₀W₀'s gap there, at Γ, was 21% wider from HSE06 than from r²SCAN. Before any ageing, eight cells of InGaZnO₄ that were three times as large had mean gaps at Γ 11 ± 4% narrower in r²SCAN and 7 ± 2% in HSE06 than eight of this size (with standard errors). So the gap isn't converged in size, probably since a larger cell holds a deeper tail state. In r²SCAN those cells were 1.3 ± 0.8% denser, and their mean bonds 0.1 to 0.2% longer. For ten cells drawn at random across the films, r²SCAN in VASP (at 600 eV, with its own PAW datasets) gave gaps at Γ 1.2 to 2.7% narrower than our DFT code's, and pressures of 0.8 to 1.1 GPa, which our DFT code's stiffnesses turn into 0.8 to 1.2% more volume. With harder datasets, at 750 eV and Γ alone, one of them had −0.6 GPa.", "lab_check": "Against measured films, r²SCAN's densities of InGaZnO₄, In₂O₃ and Ga₂O₃ were 2.3% off and the peaks of six bond lengths 0.9% (root mean squares), within our bars of 5 and 2%. Ten measured gaps, of eight compositions from In:Ga:Zn 1:0:1 to Ga₂O₃, were compared with the nearest of ours. On average HSE06's were 21% too narrow, which misses our bar of 15%, r²SCAN's 56%, TASK's 25% and those of G₀W₀ on r²SCAN 6%, while HISS's were 8% too wide, DD-PBE0's 9% and DD-RSH-CAM's 34%. A measured gap is an extrapolated onset, which leaves out the tail states that set these. HSE06's changes with composition were off by 18% of the measured changes (0.14 eV), within our bar of 50%. With no bar set, for InGaZnO₄ and Ga₂O₃ the root of DD-PBE0's ε∞ was 3 to 5% under the refractive index at 620 to 980 nm, and that ε∞ with the ions' part was 1 and 10% over the static permittivity. The masses and edges weren't checked.", "cell": 4, "structure_in_r²SCAN": {"cube's_side_Å": 13.3636, "positions_Å": ["In 1.018 3.996 13.282", "In 7.934 0.771 8.756", "In 8.259 9.164 2.565", "In 8.105 7.156 7.873", "In 6.350 9.996 0.129", "In 7.622 3.297 1.100", "In 2.070 12.007 10.015", "In 1.604 5.676 7.329", "In 10.972 12.140 9.278", "In 4.254 3.316 0.199", "In 2.690 6.746 1.587", "In 4.524 7.378 9.033", "In 2.353 9.511 12.446", "In 9.832 1.304 2.814", "In 5.577 11.283 2.970", "In 2.717 1.175 2.308", "In 2.208 4.560 4.320", "In 0.655 12.688 7.370", "In 7.679 5.926 3.949", "In 2.531 1.970 11.059", "In 6.147 1.050 2.905", "In 11.172 2.002 7.245", "In 6.401 4.996 11.033", "In 4.943 7.096 12.783", "In 0.103 2.319 4.903", "In 1.595 8.893 9.392", "In 6.239 12.784 6.037", "In 7.636 2.671 5.830", "In 5.203 5.730 5.899", "In 10.477 3.951 4.205", "In 6.295 9.006 5.894", "In 4.201 0.498 8.198", "In 7.862 12.012 11.317", "In 2.856 10.023 2.385", "In 5.011 10.752 10.642", "In 13.057 5.721 2.573", "In 13.260 7.113 12.219", "In 10.215 9.258 12.764", "In 3.905 10.570 7.513", "In 8.151 6.424 0.631", "In 11.139 8.859 9.479", "In 11.161 5.511 7.400", "In 5.809 1.872 11.066", "In 10.980 13.210 13.183", "In 12.934 9.398 1.576", "In 2.384 5.539 10.547", "In 7.410 8.516 10.802", "In 12.585 4.118 10.003", "In 1.597 2.517 7.862", "In 8.056 10.808 8.154", "In 4.715 3.675 8.285", "In 2.558 7.890 4.920", "In 12.928 2.221 1.977", "In 9.895 6.235 10.925", "In 10.529 11.044 3.094", "In 4.191 12.629 13.360", "In 10.272 9.664 6.117", "In 10.647 3.608 0.309", "In 8.657 3.951 8.927", "In 0.225 10.761 4.609", "Ga 10.530 2.024 10.700", "Ga 12.867 8.316 6.896", "Ga 4.471 2.461 5.314", "Ga 0.858 0.061 13.117", "Ga 9.615 13.070 5.910", "Ga 3.033 12.723 4.919", "Zn 12.765 10.715 11.831", "Zn 8.271 12.604 1.186", "Zn 13.078 0.891 10.161", "Zn 10.693 7.483 3.351", "Zn 5.195 4.680 2.598", "Zn 5.519 7.887 2.820", "O 0.919 6.129 0.575", "O 9.669 7.220 12.790", "O 4.554 10.655 1.230", "O 6.458 9.386 3.831", "O 9.218 7.994 9.699", "O 8.096 5.591 10.069", "O 9.573 3.378 2.248", "O 1.438 9.922 0.903", "O 0.430 3.856 3.430", "O 5.495 8.979 11.796", "O 3.796 9.332 9.370", "O 0.806 1.122 3.234", "O 13.049 8.785 8.661", "O 3.329 11.297 11.859", "O 2.549 3.098 1.385", "O 12.802 12.220 13.118", "O 8.154 12.565 6.922", "O 3.652 8.141 3.012", "O 4.160 1.318 12.435", "O 10.317 10.402 8.163", "O 8.304 9.128 6.850", "O 1.646 6.333 3.344", "O 11.665 2.262 9.215", "O 8.846 7.104 2.666", "O 0.807 2.538 9.914", "O 11.726 7.259 10.828", "O 0.925 7.419 6.261", "O 11.323 3.740 6.173", "O 3.109 5.973 5.740", "O 2.391 6.967 8.870", "O 12.393 9.026 12.949", "O 3.615 11.368 3.828", "O 8.955 12.420 9.524", "O 1.316 3.739 6.090", "O 5.079 5.724 7.976", "O 11.035 10.457 10.961", "O 9.896 9.149 4.083", "O 11.372 5.747 3.898", "O 6.522 7.941 8.980", "O 12.507 4.184 1.076", "O 12.409 9.860 5.993", "O 5.789 3.734 6.325", "O 10.800 0.002 7.318", "O 13.338 1.389 6.788", "O 1.829 10.857 8.095", "O 1.461 9.356 3.862", "O 10.259 11.603 5.073", "O 4.119 12.042 9.254", "O 4.070 12.519 6.434", "O 9.023 5.407 7.353", "O 13.002 12.531 9.165", "O 6.980 6.971 5.909", "O 6.707 0.223 10.396", "O 5.567 6.189 3.838", "O 8.233 9.841 12.276", "O 7.894 1.166 1.748", "O 6.056 10.784 7.018", "O 3.417 1.061 4.339", "O 9.139 1.190 4.883", "O 8.829 2.336 7.510", "O 0.441 1.860 0.021", "O 10.651 4.869 9.452", "O 5.642 2.867 1.831", "O 6.689 8.171 1.255", "O 4.072 3.781 4.075", "O 11.131 7.618 7.023", "O 3.631 2.254 6.981", "O 4.296 5.511 0.901", "O 6.406 3.455 9.561", "O 2.068 0.428 8.492", "O 6.677 12.585 4.041", "O 6.100 3.455 12.463", "O 7.120 5.150 1.961", "O 11.294 0.366 11.086", "O 7.008 10.547 9.937", "O 1.389 0.189 11.315", "O 3.427 8.149 0.241", "O 6.166 0.891 7.575", "O 7.378 10.998 1.739", "O 12.276 7.629 2.263", "O 6.089 1.618 4.882", "O 5.987 11.805 12.412", "O 11.321 3.349 11.710", "O 4.134 8.806 6.242", "O 2.616 4.278 8.731", "O 1.261 12.343 5.420", "O 1.046 10.364 10.908", "O 11.111 1.594 0.931", "O 4.470 6.103 10.888", "O 8.812 2.212 10.205", "O 10.050 9.754 1.438", "O 10.089 12.735 2.028", "O 2.774 3.871 11.995", "O 11.614 2.166 3.768", "O 0.436 5.131 11.419", "O 2.251 13.039 0.851", "O 9.020 12.793 12.801", "O 13.109 5.168 8.204", "O 8.828 4.462 13.137", "O 4.667 0.063 1.906", "O 1.699 7.752 11.342", "O 8.453 4.200 4.703", "O 12.565 10.973 2.857", "O 4.133 2.018 9.719", "O 6.892 6.662 12.252"], "greatest_shear_stress_from_being_held_cubic_GPa": 1.7}, "network_in_r²SCAN": {"percent_of_atoms_by_their_number_of_bonds": {"In": {"4": 3, "5": 47, "6": 48, "7": 2}, "Ga": {"4": 83, "5": 17}, "Zn": {"4": 67, "5": 33}, "O": {"3": 38, "4": 62}}, "bonds'_quartiles_Å": {"In–O": [2.114, 2.166, 2.228], "Ga–O": [1.838, 1.863, 1.875], "Zn–O": [1.959, 1.993, 2.055]}, "percent_of_linked_polyhedra_that_share": {"a corner": 71, "an edge": 28, "a face": 1}, "radius_of_a_cell's_widest_void_to_the_nuclei_Å": 2.6, "Bragg_strength": 0.23, "percent_of_crystal-like_atoms": 3, "mean_Bader_charges_e": {"In": 1.93, "Ga": 1.93, "Zn": 1.31, "O": -1.29}}, "edge_states_in_HSE06": {"highest_filled": {"atoms_that_it_is_spread_over": 19, "percent_on": {"In": 4, "Ga": 0, "Zn": 9, "O": 87}}, "lowest_empty": {"atoms_that_it_is_spread_over": 164, "percent_on": {"In": 42, "Ga": 3, "Zn": 3, "O": 52}}}, "warnings_on_these_values": ["permittivities: soft_polar_mode"], "values": {"gap, in eV": {"r²SCAN": 1.03, "TASK": 1.94, "HSE06": 2.08, "HISS": 2.98, "DD-PBE0": 2.76, "DD-RSH-CAM": 3.54, "G₀W₀ on r²SCAN": 2.3}, "valence edge against a reference at the O atoms, in eV": {"r²SCAN": -10.35, "TASK": -10.87, "HSE06": -11.14, "HISS": -12.17, "DD-PBE0": -11.56, "DD-RSH-CAM": -12.37}, "conduction edge against a reference at the O atoms, in eV": {"r²SCAN": -9.31, "TASK": -8.93, "HSE06": -9.07, "HISS": -9.19, "DD-PBE0": -8.79, "DD-RSH-CAM": -8.82}, "electron's effective mass, in m₀": {"r²SCAN": 0.201, "TASK": 0.252, "HSE06": 0.225}, "optical permittivity ε∞": {"r²SCAN": 4.39, "DD-PBE0": 3.98}, "ions' part of the static permittivity": {"r²SCAN": 9.4}, "density, in g/cm³": {"r²SCAN": 6.53}, "mean In–O bond, in Å": {"r²SCAN": 2.178}, "mean Ga–O bond, in Å": {"r²SCAN": 1.867}, "mean Zn–O bond, in Å": {"r²SCAN": 2.007}, "mean number of bonds of In": {"r²SCAN": 5.48}, "mean number of bonds of Ga": {"r²SCAN": 4.17}, "mean number of bonds of Zn": {"r²SCAN": 4.33}, "mean number of bonds of O": {"r²SCAN": 3.62}}, "ageing_in_r²SCAN": {"trials": 664, "of_which_lowered_the_cell": 4, "lower_forms_taken": 4, "each_cell's_fall_in_energy_eV": [1.04], "like_trials_afterwards_at_random_sites": 24, "falls_of_over_0.04_eV_in_those": []}, "note_on_the_runs": "A run of the ageing, or of its test, holds dozens to hundreds of relaxations, of which only the longest gives the steps and atoms below. A figure in a warning there is one run's.", "run_times": ["anneals by molecular dynamics, and relaxations with a learned potential, and not DFT, 3 runs (177 atoms): 134 to 1,159 s each on one shared H100.", "r²SCAN relaxation of the atoms and the volume, in our DFT code, 3 runs (177 atoms): 8 to 13 s each on one H200.", "r²SCAN relaxations that age the cell, in our DFT code, 3 runs (176 to 178 atoms): 207 to 1,216 s each on one H200.", "permittivities by perturbation theory, in r²SCAN and then DD-PBE0, in our DFT code (177 atoms): 204 s on one H200.", "single points in r²SCAN, TASK, HSE06, HISS, DD-PBE0, DD-RSH-CAM, with the search for lower states, in our DFT code (177 atoms): 235 s on one H200.", "G₀W₀ on r²SCAN, in our DFT code (177 atoms): 42 s on one H200.", "effective masses by perturbation theory, in r²SCAN, TASK and HSE06, in our DFT code (177 atoms): 24 s on one H200.", "r²SCAN relaxations that test the cell's ageing, in our DFT code (176 atoms): 128 s on one H200."]}